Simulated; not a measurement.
{"formula": "NH4Ti(C2O4)2·2H2O", "space_group": "P6_422", "property": "orbital make-up of the electronic states", "method": {"name": "r²SCAN+U+rVV10 (U = 1.4 eV on Ti), with Löwdin's projections of the states", "program": "our DFT code", "known_error": "In our tests on eleven compounds of Cr to Ni, VASP's U, which acts on other orbitals than our DFT code's, gave the d states 1 to 9 points more of the valence edge, in one made the lowest empty state another band's, and moved the d states' centre up by up to 0.4 eV and the anion's p down by up to 0.6 in the five where those were compared, while another choice of orbitals often changes a share by 10 to 60% of itself."}, "notes": ["Our DFT code projects the states on free atoms' orbitals, made orthogonal by Löwdin's method, and our own script averages over energy, so counts and shares are approximate.", "A shell's centre is the mean energy of the middle 80% of its filled states, over all its element's atoms, and its marks are the means around their 10% and 90% points. Its count includes its share of the bonds, so a formally empty shell has one too.", "What a shell has below the lowest energy that is counted, as in the 2s bands of N, O and F, is left out, so its count can be short.", "Energies are from the valence-band top, and states are counted down to −12 eV. A shell may have gaps between its marks, so its centre is a mean and needn't be a level. Weight in a distant band can pull a mark far out, and the centre too.", "The U lowers the filled states of the shell that it acts on and raises the empty ones, so these figures depend on its size.", "The shares of the highest filled and the lowest empty state are means over any states that are degenerate with them. Those within 0.3 eV can differ, since a flatter band nearby can outweigh that state.", "The rest of the states lies in shells that aren't named, such as most elements' outer s, or in no orbital, as between the atoms. Most metals' empty p shells aren't projected on, so their neighbours' counts and shares take in part of that weight.", "The remaining notes are on the crystal's structure and ground state.", "r²SCAN+U+rVV10 can choose the wrong magnetic order, or give one to a crystal that really has none.", "A U can give moments to a compound with one d electron that really has none, as it does the metal SrVO₃, and VO₂, whose ions really pair."], "caution": "The crystal's structure or ground state is in some doubt; see the notes after the results.", "structure": {"cell": {"a": 8.891, "c": 10.885}, "sites": [["N", "3a", 0, 0, 0], ["H", "12k", 0.0261, 0.105, 0.721], ["H", "12k", 0.101, 0.3639, 0.8203], ["Ti", "3c", 0.5, 0, 0], ["C", "6j", 0.211, 0.422, 0.5], ["C", "6j", 0.3091, 0.6182, 0.5], ["O", "6h", 0.2494, 0, 0.5], ["O", "12k", 0.0753, 0.3487, 0.4369], ["O", "12k", 0.2386, 0.5498, 0.2244]], "relaxed_in": "r²SCAN+U+rVV10 (U = 1.4 eV on Ti)", "starting_structure": "a measured one from the Crystallography Open Database"}, "values": {"filled_shells": {"N 2p": {"electrons_per_atom": 4.2, "centre_eV": -8.2, "lower_mark_eV": -8.7, "upper_mark_eV": -5.7}, "H 1s": {"electrons_per_atom": 0.4, "centre_eV": -8.42, "lower_mark_eV": -9.2, "upper_mark_eV": -6.4}, "Ti 3d": {"electrons_per_atom": 2.1, "centre_eV": -2.78, "lower_mark_eV": -8.3, "upper_mark_eV": 0.0}, "C 2p": {"electrons_per_atom": 1.4, "centre_eV": -7.03, "lower_mark_eV": -9.0, "upper_mark_eV": -3.7}, "O 2p": {"electrons_per_atom": 4.7, "centre_eV": -5.02, "lower_mark_eV": -8.9, "upper_mark_eV": -2.6}}, "shares_within_0.3_eV_of_the_valence_band_top_percent": {"Ti 3d": 82, "O 2p": 11, "C 2p": 6, "the rest": 1}, "shares_within_0.3_eV_of_the_conduction_band_bottom_percent": {"C 2p": 42, "O 2p": 42, "Ti 3d": 12, "the rest": 4}, "shares_of_the_highest_filled_state_percent": {"Ti 3d": 82, "O 2p": 12, "C 2p": 5, "the rest": 1}, "shares_of_the_lowest_empty_state_percent": {"C 2p": 43, "O 2p": 41, "Ti 3d": 13, "the rest": 3}}, "ground_state": {"method": "r²SCAN+U+rVV10", "program": "our DFT code", "energy_above_hull_meV_per_atom": 64, "magnetic_order": "antiferromagnetic"}, "notes_on_the_results": {"notes": ["The remaining notes are on the crystal's structure and ground state.", "The electrons with a U may settle in several states, and this is the lowest that a search found in this cell."]}, "run_times": {"this_property": ["Our DFT code, r²SCAN+U+rVV10 single point with density of states (144 atoms, 48 k-points, 192-point k-mesh for the density of states, spin-polarised): 7.9 min on 32 vCPUs (AMD EPYC)."]}}